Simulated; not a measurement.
{"formula": "Sm3Au3Sb4", "space_group": "I-43d", "property": "electronic permittivity and Born charges", "method": {"name": "HSE06 perturbation theory, with the ions held, on the structure from r²SCAN+rVV10", "program": "our DFT code", "known_error": "In our tests of HSE06 on 19 crystals without moments, the electronic permittivity was typically 2% from the measured one, and at worst 35% too low, but no tested crystal had 4f in the core."}, "notes": ["The structure's stability wasn't tested in HSE06.", "The values leave out spin–orbit coupling.", "The remaining notes are on the crystal's structure and ground state.", "Sm is calculated as trivalent, with its 4f electrons held in the core, so their moment and levels are left out. Its PAW file is pslibrary's, regenerated with an added f projector that was set by agreement with VASP.", "Sm's empty 4f level may really lie below the conduction band, and narrow the gap.", "Without spin–orbit coupling, a narrow gap in r²SCAN+rVV10 of a compound of Sb, Te, Hg or Tl can be too wide as well as too narrow.", "The ground state's values with spin–orbit coupling are our DFT code's without it, plus the changes that VASP finds in r²SCAN, since our DFT code can't add it with our PAW files that hold 4f electrons in the core."], "caution": "Some of these results are doubtful; see the notes after them.", "structure": {"cell": {"a": 9.947}, "sites": [["Sm", "12a", 0.375, 0, 0.25], ["Au", "12b", 0.875, 0, 0.25], ["Sb", "16c", 0.0866, 0.0866, 0.0866]], "relaxed_in": "r²SCAN+rVV10", "starting_structure": "a calculated one from the Materials Project"}, "values": {"electronic_permittivity": null, "refractive_index": null, "principal_refractive_indices": null, "birefringence": null, "reflectance_below_the_gap": null, "electronic_polarisability_Å3_per_formula_unit": null, "electronic_permittivity_tensor": null, "born_charges_e": null}, "ground_state": {"method": "r²SCAN+rVV10", "program": "our DFT code", "energy_above_hull_meV_per_atom": 0, "magnetic_order_without_4f_moments": "none"}, "notes_on_the_results": {"notes": ["The numbers that follow are only as calculated, and are too unsure to count as results. The response to a field didn't converge with the k-points of our usual mesh, and no finer one was run.", "Electronic permittivity ε∞, with the ions held: 19.35. Well below the gap and above the vibrations, the mean gives a refractive index of 4.399.", "Born charges in e, as means over directions: Sm +3.23 (principal values +2.75, +2.75 and +4.19), Au −0.86 (principal values −1.00, −1.00 and −0.58), Sb −1.78 (principal values −2.17, −1.58 and −1.58).", "Where the gap without exact exchange is narrow or closed, as it is here, HSE06's electronic permittivity can be far off."]}, "run_times": {"this_property": ["Our DFT code, HSE06 single point (20 atoms, 3×3×3 k-mesh): 4.7 min on 16 vCPUs (Intel Xeon).", "Our DFT code, HSE06 DFPT permittivity and Born charges with their ground state (20 atoms, 3×3×3 k-mesh): 16 min on 32 vCPUs (Intel Xeon).", "Our DFT code, r²SCAN DFPT permittivity and Born charges with their ground state, 2 runs (20 atoms): 2.1 min (3×3×3 k-mesh) and 6.1 min (4×4×4 k-mesh, 8×8×8 k-mesh for the field's response in a reduced basis) on 16 vCPUs (Intel Xeon).", "Together these used 12 vCPU-hours."]}}